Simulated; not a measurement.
{"title": "Infrared bands before and after a step. SiH₃CH₃(g) → SiH₂CH₃* + H*, at the two atoms of one dimer (bare Si and bare Si) on Si₀.₅Ge₀.₅(001)-2×1", "sort": "dissociative adsorption", "process": "epitaxy on Si₀.₅Ge₀.₅ from the vapour, or its doping, pretreatment or contamination", "equation": "SiH₃CH₃(g) → SiH₂CH₃* + H*", "surface": "Si₀.₅Ge₀.₅(001)-2×1: rows of dimers, eight to a cell. It is clean. The site is the two atoms of one dimer (Si and Si), which are bare. In the equation, * marks a group on the surface.", "molecules": ["methylsilane"], "series": [{"series": "dissociative adsorption, as the crystal changes (reaction: SiH₃CH₃(g) → SiH₂CH₃* + H*; face: (001)-2×1; cover of the other sites: none; site: the two atoms of one dimer)", "what_changes": "the crystal", "here": "Si₀.₅Ge₀.₅, at the two atoms of one dimer (bare Si and bare Si)"}, {"series": "dissociative adsorption, as the strain changes (reaction: SiH₃CH₃(g) → SiH₂CH₃* + H*; crystal: Si₀.₅Ge₀.₅; face: (001)-2×1; cover of the other sites: none; at the two atoms of one dimer (bare Si and bare Si))", "what_changes": "the strain", "here": "none"}, {"series": "dissociative adsorption, as the reaction changes (crystal: Si₀.₅Ge₀.₅; face: (001)-2×1; cover of the other sites: none; at the two atoms of one dimer (bare Si and bare Si))", "what_changes": "the reaction", "here": "SiH₃CH₃(g) → SiH₂CH₃* + H*"}], "method": {"structures": "The slab has 7 atomic layers, and was built at the weighted mean of the r²SCAN+rVV10 lattice constants of Si and Ge. Its atoms are in one fixed random arrangement, apart from the site's, and other arrangements would give other values. Its lowest two layers are held, as is the underside's ending of H. The top's reconstruction and cover were chosen, and weren't tested against others. A learned potential (or in a few steps a rule) proposed the step's product, and r²SCAN+rVV10 in our DFT code relaxed it and the surface before the step. Lower forms may exist. The periodic cell is 15.69 by 15.69 Å at 90°, with about 10 Å of vacuum along z. For this record each method relaxed all but the 64 held atoms again, in that same cell, by our quasi-Newton optimiser on VASP's forces, to 0.015 eV/Å unless a doubt says otherwise.", "dft": "Plane-wave PAW DFT in VASP 6.6.1, with a cutoff of 520 eV, the single k-point (0.25, 0.25), Gaussian smearing of 0.02 eV, a dipole correction, and no spin unless a note says so. The slab's Ge has no semicore shells, but for some or all of the atoms that move. A value is r²SCAN+rVV10's unless it names another method.", "vibrations": "Each method's force constants are from central differences of its forces, at ±0.03 Å, or ±0.015 Å for an H on C, N, O, F or another H. Only the atoms whose positions are listed move: the added and the reacting groups, some other groups whose bond to H the step stretches, shortens or turns, and some of the atoms that hold them. The others are held in place, and atoms that a translation of the slab relates share their constants.", "bands": "A band gathers nearby modes with one assignment, and gives their summed intensity and their mean wavenumber, weighted by the intensities of r²SCAN+rVV10's modes. Another method's modes, and those with every moving H replaced by D, are matched by overlap, and left out where that is poor. Modes under 300 cm⁻¹ aren't given, nor the slab's own, nor most that are dark because like groups move out of phase. A band's coupling is the kinetic energy that the held neighbours would have as free masses, as a share of its own. It's stated from 4%, where the band is less sure, and the band is left out from 8%, or from 30% for a ligand's own motion. Some that are given still lie among the slab's own phonons, and would mix with them.", "assignments": "Our code makes the assignments, by each bond's share of the potential energy and the bends' kinetic energies. Shares are rough for bends, and for bonds in a ring or a bridge, so a name with a share under half is unsure too. “On” lists a group's bonded neighbours, and a dash says nothing of a bond's order. Symmetric and antisymmetric compare a bridge's bonds to like atoms, and otherwise the like bonds of the atom that is named first. A force constant is the Cartesian one between the bond's two atoms, along the bond, and not a valence one.", "intensities": "An intensity is the usual double-harmonic one, per mole of cells, for only the named directions of the field. The normal one is from the slope of the whole cell's dipole, so it includes the slab's screening, and is that for a field in the vacuum. That slope is found from the forces in fields of ±0.1 V/Å. The in-plane one sums both directions, from PBEsol's Born charges by perturbation theory, with no dipole correction. These are rough on so few k-points, and what their sum misses zero by is taken off the slab's own heavy atoms. ", "anharmonicity": "“With anharmonicity” is an estimate for stretches of H, which takes each bond as a Morse oscillator whose exponent is from DFT's forces at ±0.06 Å, with one exponent for all of a carbon's H. It's rough for hydrogen-bonded groups."}, "known_errors": ["Against 31 measured bands of groups on semiconductors, r²SCAN+rVV10's wavenumbers (with anharmonicity for stretches of H, and otherwise harmonic) are a median 0.6% off, or 12 cm⁻¹, with 12 too high. 30 are within 6%, and the worst is 7% off. Of 23 differences of 20 cm⁻¹ or more between like bands, 23 have the right sign, and their median error is 30%. That passed our marks, which were a median of 2.5%, nine in ten within 6%, four signs in five, and differences to 50%.", "Intensities weren't checked on surfaces. In 21 measured bands of 8 small gases, r²SCAN+rVV10's are a median 18% off, and lie between 0.7 and 1.6 times the measured ones, which are themselves unsure by 10 to 20%.", "On 10 structures, letting one more shell of atoms move moved the bands above 1200 cm⁻¹ by a median of under 0.1% (at most 0.9%), and moved or split the lower ones by a median 0.7% (at most 7.4%). The former's intensities of over 10 km/mol changed by a median of under 1% (at most 87%).", "On 10 structures, a cutoff of 800 eV with finer grids (or on a metal a finer k-mesh and semicore shells) moved the bands above 1200 cm⁻¹ by a median 0.4% (at most 0.9%), and moved or split the lower ones by a median 0.2% (at most 2.1%). The former's intensities of over 10 km/mol changed by a median 3% (at most 25%).", "Wavenumbers are unscaled, and are for this one structure at rest, with its periodic images moving in phase. Overtones, Fermi resonances, line widths, temperature, other conformers and sites, and coupling to groups that are held are all left out."], "after_the_step": {"moving_atoms": "Si₃CH₆", "modes_given": "19 of 30", "bands": [{"assignment": "antisymmetric C–H stretch of CH₃ on Si", "at": "C146", "modes": 2, "harmonic_per_cm": {"r²SCAN+rVV10": 3105, "rev-vdW-DF2": 3014, "PBEsol": 3044}, "range_per_cm": [3102, 3109], "with_anharmonicity_per_cm": 2978, "harmonic_with_D_per_cm": 2297, "normal_intensity_km_per_mol": {"r²SCAN+rVV10": 3.4, "rev-vdW-DF2": 3.4, "PBEsol": 1.2}, "in_plane_intensity_km_per_mol": {"PBEsol": 4.4}, "bond_Å": {"r²SCAN+rVV10": 1.093, "rev-vdW-DF2": 1.102, "PBEsol": 1.103}, "force_constant_eV_per_Å2": 30.2}, {"assignment": "symmetric C–H stretch of CH₃ on Si", "at": "C146", "modes": 1, "harmonic_per_cm": {"r²SCAN+rVV10": 3017, "rev-vdW-DF2": 2935, "PBEsol": 2953}, "with_anharmonicity_per_cm": 2890, "harmonic_with_D_per_cm": 2166, "normal_intensity_km_per_mol": {"r²SCAN+rVV10": 0.1, "rev-vdW-DF2": 0.1, "PBEsol": 0.0}, "in_plane_intensity_km_per_mol": {"PBEsol": 3.8}, "bond_Å": {"r²SCAN+rVV10": 1.094, "rev-vdW-DF2": 1.102, "PBEsol": 1.103}, "force_constant_eV_per_Å2": 30.2}, {"assignment": "Si–H stretch of SiH₂ on C and Si", "at": "Si145", "modes": 2, "harmonic_per_cm": {"r²SCAN+rVV10": 2182, "rev-vdW-DF2": 2110, "PBEsol": 2122}, "range_per_cm": [2175, 2193], "by_field_per_cm": {"normal": 2193, "in_plane": 2181}, "with_anharmonicity_per_cm": 2104, "harmonic_with_D_per_cm": 1568, "normal_intensity_km_per_mol": {"r²SCAN+rVV10": 19, "rev-vdW-DF2": 19, "PBEsol": 14}, "in_plane_intensity_km_per_mol": {"PBEsol": 220}, "bond_Å": {"r²SCAN+rVV10": 1.489, "rev-vdW-DF2": 1.501, "PBEsol": 1.503}, "force_constant_eV_per_Å2": 16.2}, {"assignment": "Si–H stretch of SiH on two Ge and Si", "at": "Si12", "modes": 1, "harmonic_per_cm": {"r²SCAN+rVV10": 2152, "rev-vdW-DF2": 2065, "PBEsol": 2081}, "with_anharmonicity_per_cm": 2072, "harmonic_with_D_per_cm": 1548, "normal_intensity_km_per_mol": {"r²SCAN+rVV10": 12, "rev-vdW-DF2": 13, "PBEsol": 10}, "in_plane_intensity_km_per_mol": {"PBEsol": 13}, "bond_Å": {"r²SCAN+rVV10": 1.493, "rev-vdW-DF2": 1.508, "PBEsol": 1.509}, "force_constant_eV_per_Å2": 16.1}, {"assignment": "antisymmetric deformation of CH₃ on Si", "at": "C146", "modes": 2, "harmonic_per_cm": {"r²SCAN+rVV10": 1441, "rev-vdW-DF2": 1400, "PBEsol": 1375}, "range_per_cm": [1438, 1444], "harmonic_with_D_per_cm": 1040, "normal_intensity_km_per_mol": {"r²SCAN+rVV10": 3.4, "rev-vdW-DF2": 3.4, "PBEsol": 4.0}, "in_plane_intensity_km_per_mol": {"PBEsol": 26}}, {"assignment": "umbrella of CH₃ on Si", "at": "C146", "modes": 1, "harmonic_per_cm": {"r²SCAN+rVV10": 1264, "rev-vdW-DF2": 1233, "PBEsol": 1204}, "harmonic_with_D_per_cm": 991, "normal_intensity_km_per_mol": {"r²SCAN+rVV10": 0.6, "rev-vdW-DF2": 0.5, "PBEsol": 1.0}, "in_plane_intensity_km_per_mol": {"PBEsol": 1.9}}, {"assignment": "scissor of SiH₂ on C and Si", "at": "Si145", "modes": 1, "harmonic_per_cm": {"r²SCAN+rVV10": 934, "rev-vdW-DF2": 901, "PBEsol": 885}, "normal_intensity_km_per_mol": {"r²SCAN+rVV10": 1.5, "rev-vdW-DF2": 2.0, "PBEsol": 0.8}, "in_plane_intensity_km_per_mol": {"PBEsol": 85}}, {"assignment": "rock of CH₃ on Si", "at": "C146", "share_percent": 64, "mixed_with": "wag of SiH₂ on C and Si (18%)", "modes": 2, "harmonic_per_cm": {"r²SCAN+rVV10": 873, "rev-vdW-DF2": 838, "PBEsol": 822}, "range_per_cm": [870, 889], "by_field_per_cm": {"normal": 870, "in_plane": 875}, "harmonic_with_D_per_cm": 679, "normal_intensity_km_per_mol": {"r²SCAN+rVV10": 100, "rev-vdW-DF2": 95, "PBEsol": 100}, "in_plane_intensity_km_per_mol": {"PBEsol": 180}}, {"assignment": "Si–C stretch of CH₃ on Si", "at": "C146", "share_percent": 65, "mixed_with": "wag of SiH₂ on C and Si (23%)", "modes": 1, "harmonic_per_cm": {"r²SCAN+rVV10": 708, "rev-vdW-DF2": 685, "PBEsol": 694}, "harmonic_with_D_per_cm": 630, "normal_intensity_km_per_mol": {"r²SCAN+rVV10": 17, "rev-vdW-DF2": 14, "PBEsol": 9.9}, "in_plane_intensity_km_per_mol": {"PBEsol": 7.8}, "bond_Å": {"r²SCAN+rVV10": 1.872, "rev-vdW-DF2": 1.884, "PBEsol": 1.876}, "force_constant_eV_per_Å2": 14.2}, {"assignment": "wag of SiH₂ on C and Si", "at": "Si145", "share_percent": 39, "mixed_with": "Si–C stretch of CH₃ on Si (32%); rock of CH₃ on Si (28%)", "modes": 1, "harmonic_per_cm": {"r²SCAN+rVV10": 686, "rev-vdW-DF2": 649, "PBEsol": 637}, "harmonic_with_D_per_cm": 509, "normal_intensity_km_per_mol": {"r²SCAN+rVV10": 6.6, "rev-vdW-DF2": 8.3, "PBEsol": 11}, "in_plane_intensity_km_per_mol": {"PBEsol": 22}}, {"assignment": "bend of SiH on two Ge and Si", "at": "Si12", "share_percent": 66, "mixed_with": "twist of SiH₂ on C and Si (23%)", "modes": 3, "harmonic_per_cm": {"r²SCAN+rVV10": 615, "rev-vdW-DF2": 583, "PBEsol": 576}, "harmonic_with_D_per_cm": 460, "normal_intensity_km_per_mol": {"r²SCAN+rVV10": 0.4, "rev-vdW-DF2": 0.3, "PBEsol": 0.2}, "in_plane_intensity_km_per_mol": {"PBEsol": 730}}, {"assignment": "Si–Si stretch of SiH₂ on C and Si", "at": "Si145", "share_percent": 57, "mixed_with": "motion of the slab's own bonds (35%)", "modes": 1, "harmonic_per_cm": {"r²SCAN+rVV10": 465, "rev-vdW-DF2": 448, "PBEsol": 449}, "normal_intensity_km_per_mol": {"r²SCAN+rVV10": 0.5, "rev-vdW-DF2": 0.6, "PBEsol": 0.6}, "in_plane_intensity_km_per_mol": {"PBEsol": 0.3}, "bond_Å": {"r²SCAN+rVV10": 2.337, "rev-vdW-DF2": 2.348, "PBEsol": 2.343}, "force_constant_eV_per_Å2": 9.0}, {"assignment": "rock of SiH₂ on C and Si", "at": "Si145", "share_percent": 49, "mixed_with": "motion of the slab's own bonds (23%); Si–Si stretch of SiH₂ on C and Si (15%)", "modes": 1, "harmonic_per_cm": {"r²SCAN+rVV10": 454, "rev-vdW-DF2": 434, "PBEsol": 427}, "normal_intensity_km_per_mol": {"r²SCAN+rVV10": 0.2, "rev-vdW-DF2": 0.2, "PBEsol": 0.1}, "in_plane_intensity_km_per_mol": {"PBEsol": 7.4}}], "agreement": "rev-vdW-DF2's wavenumbers lie a mean 3.7% below r²SCAN+rVV10's, and it agrees on the order of 11 of 11 pairs of bands 20 to 200 cm⁻¹ apart. PBEsol's wavenumbers lie a mean 4.3% below r²SCAN+rVV10's, and it agrees on the order of 11 of 11 pairs of bands 20 to 200 cm⁻¹ apart.", "positions_Å": "Si11 8.68 7.95 13.95; Si12 11.08 7.89 13.92; Si145 7.69 7.91 16.06; C146 7.93 6.23 16.85; H147 7.53 6.21 17.87; H148 7.42 5.46 16.28; H149 8.99 5.97 16.91; H150 11.57 7.96 15.33; H151 6.24 8.20 15.89; H152 8.28 8.99 16.90"}, "difference_spectrum": {"about": "r²SCAN+rVV10's harmonic spectrum of the moving groups alone, after the step less before, for a field along the normal, with Gaussian lines 20 cm⁻¹ wide at half height. These are its largest peaks above 1000 cm⁻¹ that come from the bands given, each as the km/mol of one line of the same height. A band that only shifts makes a loss beside a gain, though one of the two can be too low or too weak to be listed. Gases aren't included. Nor are any groups that were held, whose intensities can change by as much or more, as an adsorbate screens or turns them.", "peaks": [{"per_cm": 3105, "gain": 3.1, "mostly": "antisymmetric C–H stretch of CH₃ on Si"}, {"per_cm": 2193, "gain": 18, "mostly": "Si–H stretch of SiH₂ on C and Si"}, {"per_cm": 2152, "gain": 12, "mostly": "Si–H stretch of SiH on two Ge and Si"}, {"per_cm": 1441, "gain": 3.2, "mostly": "antisymmetric deformation of CH₃ on Si"}]}, "notes": ["No bands were calculated before the step, where the reacting site has only bare atoms."], "run_times": ["r²SCAN+rVV10 relaxation in VASP, after a rough warm-up in PBEsol (152 atoms): 1,609 s on 32 vCPUs (AMD EPYC).", "r²SCAN+rVV10 force constants and dipole derivatives by finite differences in VASP, after a rough warm-up in PBEsol, 3 runs (152 atoms): 9,272 to 19,990 s each on 32 vCPUs (AMD EPYC).", "r²SCAN+rVV10 forces in two fields along the normal in VASP, after a rough warm-up in PBEsol (152 atoms): 1,908 s on 32 vCPUs (AMD EPYC).", "rev-vdW-DF2 relaxation in VASP, after a rough warm-up in PBEsol (152 atoms): 2,253 s on 16 vCPUs (AMD EPYC).", "rev-vdW-DF2 force constants and dipole derivatives by finite differences in VASP, after a rough warm-up in PBEsol, 2 runs (152 atoms): 8,261 to 11,397 s each on 16 vCPUs (AMD EPYC).", "rev-vdW-DF2 forces in two fields along the normal in VASP, after a rough warm-up in PBEsol (152 atoms): 1,293 s on 16 vCPUs (AMD EPYC).", "PBEsol relaxation in VASP, after a rough warm-up in PBEsol (152 atoms): 1,157 s on 16 vCPUs (AMD EPYC).", "PBEsol force constants and dipole derivatives by finite differences in VASP, after a rough warm-up in PBEsol, 2 runs (152 atoms): 4,206 to 5,671 s each on 16 vCPUs (AMD EPYC).", "PBEsol Born charges by perturbation theory in VASP, after a rough warm-up in PBEsol (152 atoms): 2,373 s on 16 vCPUs (AMD EPYC).", "PBEsol forces in two fields along the normal in VASP, after a rough warm-up in PBEsol (152 atoms): 922 s on 16 vCPUs (AMD EPYC)."]}